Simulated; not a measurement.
{"formula": "Ge3N4", "space_group": "Fd-3m", "property": "the gap in a hybrid whose share of exact exchange follows the crystal's screening", "method": {"name": "a dielectric-dependent hybrid, starting from the crystal as relaxed in r²SCAN", "program": "dft", "run_in": "DD-r²SCANH with spin–orbit coupling", "in_general": "DD-r²SCANH is r²SCAN with a share 1/ε∞ of exact exchange at every range. Elements beyond Ni bring spin–orbit coupling, except beside some lanthanides. Zero-point motion, narrowing wide gaps by up to 1 eV, is omitted. Allowing for both, over 39 solids (Riemelmoser et al., 2026, Nat. Commun. 17, 8323) its mean error was 0.1 eV for gaps under 4.5 eV and 0.4 above. HSE06 rivals it only below 2 eV. The DFT code gives the permittivity and the levels, and our own scripts find the band edges among them.", "caveats": ["This hybrid has no fitted number, but its authors chose r²SCAN as its base by agreement with measured band gaps, and this crystal may have been among those compared."]}, "notes": ["The DFT code calculated the crystal as relaxed in r²SCAN, with no atom moved, in the dielectric-dependent hybrid DD-r²SCANH, which here is r²SCAN with 15.8% exact exchange at every range.", "That share is the inverse of the electronic permittivity, which by perturbation theory in r²SCAN is 6.31."], "values": {"band_gap_by_DD-r²SCANH_in_eV": 3.77, "excess_of_the_least_direct_gap_over_the_band_gap_by_DD-r²SCANH_in_eV": 0.05, "electronic_permittivity_by_r²SCAN": 6.31}, "structure": {"origin_choice": 2, "cell": {"a": 8.215}, "sites": [["Ge", "8a", 0.125, 0.125, 0.125], ["Ge", "16d", 0.5, 0.5, 0.5], ["N", "32e", 0.2581, 0.2581, 0.2581]], "relaxed_in": "r²SCAN", "starting_structure": "a calculated one from the Materials Project"}, "notes_on_the_results": {"notes": ["Band gap in DD-r²SCANH, with spin–orbit coupling: 3.77 eV, indirect, from a point near k = (0.56, 0.56, 0) to Γ. The least direct gap is 3.82 eV, at Γ. Without the coupling the band gap is 3.80 eV. Here k is in the reciprocal axes of the conventional cell."]}, "run_times": {"this_calculation": ["r²SCAN DFPT permittivity and Born charges with their ground state (14 atoms, 5×5×5 k-mesh, 8×8×8 k-mesh for the field's response in a reduced basis): 3.0 min on 16 vCPUs (Intel Xeon).", "r²SCAN-based global hybrid single point with band energies (14 atoms, 4×4×4 k-mesh, bands at 1 k-point): 11 s on 16 vCPUs (AMD EPYC).", "r²SCAN+SOC single point with band energies (14 atoms, 4×4×4 k-mesh, with a search for the band edges over many further k-points): 1.8 min on 16 vCPUs (Intel Xeon).", "r²SCAN-based global hybrid+SOC single point with band energies (14 atoms, 4×4×4 k-mesh, bands at 1 k-point): 95 s on 16 vCPUs (AMD EPYC).", "Together these used 1.8 vCPU-hours."]}}